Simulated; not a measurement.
{"formula": "WB", "space_group": "Cmcm", "property": "plasma frequency and Fermi velocity", "method": {"name": "r²SCAN", "program": "The DFT code and BoltzTraP2 26.3.1", "known_error": "In our tests on 28 metals, its plasma frequencies missed the measured ones by 13% in the median and were mostly too high, most of all in the magnets Fe and FeSn, at 1.7 and 2.6 times the measured."}, "notes": ["BoltzTraP2 interpolated the bands from 763 irreducible k-points. The sums over the Fermi surface are at 300 K, without spin–orbit coupling. The plasma frequency is Drude's, unscreened. All electrons are taken to have one mean free path λ, which isn't calculated. Correlations that make electrons heavier are left out.", "The remaining notes are on the crystal's structure and ground state.", "A real form can lie above another if it is made at high pressure or temperature. DFT can also misrank two forms, as r²SCAN puts rutile above anatase, and hcp Co above bcc."], "structure": {"cell": {"a": 3.161, "b": 8.456, "c": 3.096}, "sites": [["W", "4c", 0, 0.1446, 0.25], ["B", "4c", 0, 0.4387, 0.25]], "relaxed_in": "r²SCAN", "starting_structure": "a calculated one from the Materials Project"}, "values": {"plasma_frequency_eV": 7.45, "rms_fermi_velocity_1e5_m_per_s": 7.62, "resistivity_times_mean_free_path_1e-16_ohm_m2": 7.22, "lowest_plasma_frequency_eV": 6.55, "highest_plasma_frequency_eV": 8.28, "resistivity_times_mean_free_path_along_best_axis_1e-16_ohm_m2": 5.68, "resistivity_times_mean_free_path_along_worst_axis_1e-16_ohm_m2": 9.24}, "ground_state": {"method": "r²SCAN", "program": "dft", "energy_above_hull_meV_per_atom": 15, "magnetic_order": "none"}, "notes_on_the_results": {"notes": ["The plasma frequency is 8.28 eV along c, 7.40 along b and 6.55 along a, with a root mean square of 7.45.", "The resistivity times λ is 5.68 × 10⁻¹⁶ Ω m² along c, 7.64 along b and 9.24 along a, with a harmonic mean of 7.22.", "The remaining notes are on the crystal's structure and ground state.", "The crystal lies 15 meV per atom above another structure of this formula, a measured one (COD 9008954) in space group I4_1/amd."]}, "run_times": {"this_property": ["r²SCAN single point with band energies, 3 runs (4 atoms, 1,080 k-points): from 3 s (bands at 320 k-points) to 12 s (bands at 763 k-points) on 4 vCPUs (AMD EPYC), summing to 22 s.", "BoltzTraP2, band interpolation and Boltzmann transport, 2 runs (4 atoms, 4 bands): 8 s (288 irreducible k-points) and 9 s (763 irreducible k-points) on 4 vCPUs (AMD EPYC).", "Together these used 2.6 vCPU-minutes."]}}